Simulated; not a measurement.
{"formula": "MnZrO4", "space_group": "P2/c", "property": "Bader charges", "method": {"name": "r²SCAN+U (U = 1.7 eV on Mn), with Bader's analysis of the density", "program": "our DFT code", "known_error": "In our tests on over 100 crystals, our DFT code's and VASP's mean charges of an element differed by 0.01 e in the median, and by about 0.3 e at most, in perchlorates, where our DFT code's match a calculation with all the electrons."}, "notes": ["A Bader charge is not an oxidation state: in a salt it's usually smaller, and in an alloy it also counts how the atoms share the space.", "Our own script averages the atoms' charges, and gives any maximum of the density on a bond between two like atoms of a non-metal or metalloid to those atoms.", "The remaining notes are on the crystal's structure and ground state.", "In our tests on oxides, the gap in r²SCAN with a U missed measured ones by 0.5 eV on average, and was about as often too wide as too narrow.", "r²SCAN+U can choose the wrong magnetic order, or give one to a crystal that really has none."], "structure": {"cell": {"a": 4.779, "b": 5.204, "c": 5.04, "beta": 98.84}, "sites": [["Mn", "2e", 0, 0.1634, 0.25], ["Zr", "2f", 0.5, 0.719, 0.25], ["O", "4g", 0.2313, 0.0794, 0.9832], ["O", "4g", 0.2571, 0.4055, 0.402]], "relaxed_in": "r²SCAN+U (U = 1.7 eV on Mn)", "starting_structure": "a calculated one from the Alexandria database"}, "values": {"mean_charges_e": {"Mn": 2.03, "Zr": 2.7, "O": -1.18}, "mean_basin_volumes_Å3": {"Mn": 6.7, "Zr": 9.8, "O": 11.3}}, "ground_state": {"method": "r²SCAN+U", "program": "our DFT code", "energy_above_hull_meV_per_atom": 44, "magnetic_order": "antiferromagnetic"}, "run_times": {"this_property": ["Our DFT code, r²SCAN+U single point with Bader charges (24 atoms, 168 k-points, spin-polarised): 25 s on 16 vCPUs (AMD EPYC)."]}}